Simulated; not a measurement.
{"series": "Loss of hmds from MCl3(hmds) as a radical, in the gas", "what_changes": "the central atom, M", "about": "These values are gathered from the members' own records, and the series may have further members that aren't given here. A pair of members is compared in the methods that have both. The methods disagree on it if two put it in opposite orders, each by more than any stated margin, and it's otherwise too close to tell if one is within that margin. Signs are counted likewise. A percentage is null where the mean size is within the margin. Agreement between methods doesn't show that they're right.", "quantities": [{"quantity": "the reaction's enthalpy at 298 K, in kJ/mol", "methods_and_checks": [{"for": ["TiCl3(hmds)", "ZrCl3(hmds)", "HfCl3(hmds)", "VCl3(hmds)"], "about": "Single points, in Gaussian bases, on PBE0-D3(BJ) structures, with shared vibrational and spin–orbit terms. CCSD(T) is in a triple-zeta basis, with MP2's correction to quadruple zeta. A member may never have been made. The check that follows covers only the members that are marked as within it. On 30 measured transition metals' bond enthalpies (nearly all to F, Cl or methyl, and none of them to Zr or Hf), ωB97M-V is off by a mean of 18 kJ/mol (4.8%), and passes the marks that were set beforehand."}, {"for": ["SiCl3(hmds)", "GeCl3(hmds)", "SnCl3(hmds)"], "about": "Single points, in Gaussian bases, on PBE0-D3(BJ) structures, with shared vibrational and spin–orbit terms. CCSD(T) is in a triple-zeta basis, with MP2's correction to quadruple zeta. A member may never have been made. The check that follows covers only the members that are marked as within it. On 36 measured main-group bond enthalpies (nearly all to H, halogens or alkyls, and none of them to Ga or In), ωB97M-V is off by a mean of 10 kJ/mol (3.1%), and passes the marks that were set beforehand."}], "members": [{"member": "TiCl3(hmds)", "note": "ωB97M-V's reaction energy is 40 kJ/mol below CCSD(T)'s 396 (both electronic), so the main value is unsure.", "ωB97M-V": 345.4, "PBE0-D3(BJ)": 355.3, "r²SCAN-D4": 366.9, "ωB97M(2)": 380.3, "CCSD(T)": 385.7}, {"member": "ZrCl3(hmds)", "ωB97M-V": 450.3, "PBE0-D3(BJ)": 444.1, "r²SCAN-D4": 430.6, "ωB97M(2)": 458.6, "CCSD(T)": 460.4}, {"member": "HfCl3(hmds)", "ωB97M-V": 479.7, "PBE0-D3(BJ)": 468.0, "r²SCAN-D4": 454.1, "ωB97M(2)": 489.7, "CCSD(T)": 488.3}, {"member": "VCl3(hmds)", "ωB97M-V": 293.9, "PBE0-D3(BJ)": 304.6, "r²SCAN-D4": 323.5, "ωB97M(2)": 345.8}, {"member": "SiCl3(hmds)", "ωB97M-V": 479.1, "PBE0-D3(BJ)": 451.6, "r²SCAN-D4": 429.9, "ωB97M(2)": 480.4, "CCSD(T)": 476.3}, {"member": "GeCl3(hmds)", "ωB97M-V": 368.2, "PBE0-D3(BJ)": 354.2, "r²SCAN-D4": 332.5, "ωB97M(2)": 382.7, "CCSD(T)": 383.9}, {"member": "SnCl3(hmds)", "ωB97M-V": 330.4, "PBE0-D3(BJ)": 314.6, "r²SCAN-D4": 294.5, "ωB97M(2)": 342.3, "CCSD(T)": 341.2}], "agreement": {"margin": 4.0, "all methods": {"on_each_member's_sign": {"agree": 7, "disagree": 0}, "on_each_pair's_order": {"agree": 17, "disagree": 2, "too_close_to_tell": 2}}, "PBE0-D3(BJ) against ωB97M-V": {"on_each_member's_sign": {"agree": 7, "disagree": 0}, "on_each_pair's_order": {"agree": 19, "disagree": 0, "too_close_to_tell": 2}, "mean_difference": -7.8, "mean_absolute_difference_as_percent_of_the_mean_size": 3.5, "mean_absolute_difference_in_changes_between_members_as_percent_of_their_mean_size": 18.1}, "r²SCAN-D4 against ωB97M-V": {"on_each_member's_sign": {"agree": 7, "disagree": 0}, "on_each_pair's_order": {"agree": 17, "disagree": 2, "too_close_to_tell": 2}, "mean_difference": -16.4, "mean_absolute_difference_as_percent_of_the_mean_size": 7.9, "mean_absolute_difference_in_changes_between_members_as_percent_of_their_mean_size": 38.3}, "ωB97M(2) against ωB97M-V": {"on_each_member's_sign": {"agree": 7, "disagree": 0}, "on_each_pair's_order": {"agree": 18, "disagree": 0, "too_close_to_tell": 3}, "mean_difference": 19.0, "mean_absolute_difference_as_percent_of_the_mean_size": 4.8, "mean_absolute_difference_in_changes_between_members_as_percent_of_their_mean_size": 21.8}, "CCSD(T) against ωB97M-V": {"on_each_member's_sign": {"agree": 6, "disagree": 0}, "on_each_pair's_order": {"agree": 13, "disagree": 0, "too_close_to_tell": 2}, "mean_difference": 13.8, "mean_absolute_difference_as_percent_of_the_mean_size": 3.6, "mean_absolute_difference_in_changes_between_members_as_percent_of_their_mean_size": 19.3}}}, {"quantity": "the length of the bond that breaks, in Å", "methods_and_checks": ["Relaxed in PBE0-D3(BJ), in the DFT code. On 33 measured gas-phase bond lengths, PBE0-D3(BJ) is off by a mean of 0.009 Å (0.5%), and passes the marks that were set beforehand."], "members": [{"member": "TiCl3(hmds)", "PBE0-D3(BJ)": 1.827}, {"member": "ZrCl3(hmds)", "PBE0-D3(BJ)": 1.989}, {"member": "HfCl3(hmds)", "PBE0-D3(BJ)": 1.987}, {"member": "VCl3(hmds)", "PBE0-D3(BJ)": 1.784}, {"member": "SiCl3(hmds)", "PBE0-D3(BJ)": 1.688}, {"member": "GeCl3(hmds)", "PBE0-D3(BJ)": 1.794}, {"member": "SnCl3(hmds)", "PBE0-D3(BJ)": 1.992}]}]}